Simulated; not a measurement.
{"formula": "Ca4AgZn2", "space_group": "I4/mmm", "property": "orbital make-up of the electronic states", "method": {"name": "r²SCAN, with Löwdin's projections of the states", "program": "our DFT code", "known_error": "In our tests on 61 crystals, our DFT code and VASP agreed within 0.05 eV on a centre and 1 point on a share nine times in ten, but another choice of orbitals often changes a share by 10 to 60% of itself, and typically moves a centre by 0.1 eV, or by 0.3 for an early metal's d and 0.7 for a metal's p."}, "notes": ["Our DFT code projects the states on free atoms' orbitals, made orthogonal by Löwdin's method, and our own script averages over energy, so counts and shares are approximate."], "caution": "Some of these results are doubtful; see the notes after them.", "values": {"filled_shells": null, "shares_at_the_fermi_level_percent": null}, "structure": {"cell": {"a": 7.379, "c": 7.274}, "sites": [["Ca", "8f", 0.25, 0.25, 0.25], ["Ag", "2a", 0, 0, 0], ["Zn", "4c", 0, 0.5, 0]], "relaxed_in": "r²SCAN", "starting_structure": "a calculated one from the Alexandria database"}, "ground_state": {"method": "r²SCAN", "program": "our DFT code", "energy_above_hull_meV_per_atom": 86, "magnetic_order": "ferromagnetic", "kind_of_order_is_decided_in_this_method": false}, "notes_on_the_results": {"notes": ["A run for this analysis departs from the ground state's: a moment differs by 0.44 μB. So one of the two isn't converged, or they are in different states. For that reason its figures, which follow, don't count as the crystal's values. Filled states per atom, of the shells that this analysis covers, with their centre, and in brackets their mean energies around the 10% and the 90% mark: Ag 4d, 9.9 electrons at −5.13 eV (−5.23 to −4.95); Zn 3d, 10.0 electrons at −7.25 eV (−7.30 to −7.19). Energies are from the Fermi level, and states are counted down to −12 eV, or −17 for Zn 3d. A shell may have gaps between its marks, and a little weight in a distant band can pull either one far out.", "A run for this analysis departs from the ground state's: a moment differs by 0.44 μB. So one of the two isn't converged, or they are in different states. For that reason its figures, which follow, don't count as the crystal's values. States at the Fermi level, per eV and per atom of each element: Ca 3d 0.621, Ag 4d 0.017 and Zn 3d 0.004. So the states there are 58% Ca 3d and 41% in other orbitals. The d shell of Ca is wide enough to take in part of its neighbours' states, so its share can be too high. All the states, of both spins, per eV and atom: 0.609 at the Fermi level. Below it they average 0.743 over 0.3 eV and 0.557 over 1.5 eV, and above it 0.945 and 0.656. Within 1.5 eV of the Fermi level, and averaged over about 0.1 eV, that density is highest (0.96) at +0.20 eV, and stays above half of that from −0.47 to +0.83 eV. It is lowest (0.32) at +1.30 eV.", "The remaining notes are on the crystal's structure and ground state.", "The magnetic order is undecided, since a rougher run with opposed spins, which are slight within the atomic spheres, ended near or below parallel spins and wasn't followed up. DFT often gives a metal weak moments that the real one lacks, so this one's may not be real."]}, "run_times": {"this_property": ["Our DFT code, r²SCAN single point with density of states, 8 runs (7 atoms, 13×13×13 k-mesh for the density of states, spin-polarised): from 41 s (7×7×7 k-mesh) to 5.9 min (11×11×11 k-mesh) on 16 vCPUs, summing to 15 min.", "Of these, the runs added for the analysis of the shells (methods run: r²SCAN) used 82 vCPU-minutes.", "Of these, the runs added for the analysis of the Fermi level (methods run: r²SCAN) used 2.5 vCPU-hours.", "A calculation may also rest on runs that weren't added for it."]}}